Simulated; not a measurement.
{"formula": "Bi2Se3", "space_group": "R-3m", "property": "sound speeds, the Debye temperature, and rough estimates of the thermal conductivity", "method": {"name": "Christoffel's equation for sound, starting from the crystal as relaxed in r²SCAN+D3", "program": "dft", "run_in": "r²SCAN+D3", "by_quantity": ["Debye temperature, longitudinal speed of sound, transverse speed of sound: r²SCAN+D3, from the elastic constants"], "in_general": "The elastic constants, from strained cells in the ground state's own method, give the speeds and the Debye temperature. Cahill's model gives the conductivity of a glass, and Slack's formula a rough one for the crystal, with no scattering calculated and the anharmonicity guessed from Poisson's ratio. In our test on 51 measured crystals, with r²SCAN's elastic constants, Slack's was typically off by a factor of 2.6, either way. The ground state's own program gives the stresses. Our own scripts fit the elastic constants to them, and apply the published formulas."}, "structure": {"cell": {"a": 4.142, "c": 29.353}, "sites": [["Bi", "6c", 0, 0, 0.3992], ["Se", "3a", 0, 0, 0], ["Se", "6c", 0, 0, 0.2147]], "relaxed_in": "r²SCAN+D3", "starting_structure": "a measured one from the Crystallography Open Database"}, "values": {"longitudinal_sound_speed_of_a_polycrystal_in_km/s": 2.82, "shear_sound_speed_of_a_polycrystal_in_km/s": 1.64, "Debye_mean_of_the_sound_speeds_in_km/s": 1.75, "highest_sound_speed_in_any_direction_in_km/s": 3.45, "lowest_sound_speed_in_any_direction_in_km/s": 1.31, "acoustic_impedance_of_a_polycrystal_in_MRayl": 21.1, "Debye_temperature_from_the_elastic_constants_in_K": 170, "least_lattice_thermal_conductivity_at_300_K_by_Cahill's_model_in_W/(m_K)": 0.35, "lattice_thermal_conductivity_at_300_K_by_Slack's_formula_in_W/(m_K)": 3.3}, "notes_on_the_results": {"notes": ["Sound, from the elastic constants by the DFT code's r²SCAN+D3: in a polycrystal 2.82 km/s lengthwise and 1.64 in shear, from a bulk modulus of 32.8 GPa, a shear modulus of 20.2 GPa and a density of 7.48 g/cm³. Its acoustic impedance is 21.1 MRayl.", "The three waves' speeds in km/s are 3.37, 2.17 and 1.31 along a; 2.15, 1.53 and 1.53 along c. Over all directions they range from 1.31 to 3.45.", "Debye temperature: 170 K, from a mean speed of 1.75 km/s, which is over the single crystal's directions and weights the slowest waves most.", "Cahill's model gives 0.35 W/(m K) at 300 K for the conductivity that its lattice would have as a glass, which is roughly the least that it could have.", "Slack's formula gives 3.3 W/(m K) at 300 K, for 5 atoms in the primitive cell and a Grüneisen parameter of 1.47, which is only guessed from Poisson's ratio, 0.24. No scattering of phonons was calculated."]}, "run_times": {"this_calculation": ["r²SCAN+D3 relaxation in a fixed cell for the elastic constants, 4 runs (5 atoms, 432 k-points): from 21 s (4 steps) to 85 s (3 steps) on 16 vCPUs (Intel Xeon), summing to 2.7 min.", "r²SCAN+D3 relaxation in a fixed cell for the elastic constants (5 atoms, 432 k-points, 3 steps): 22 s on 4 vCPUs (Intel Xeon).", "r²SCAN+D3 single point for the elastic constants (5 atoms, 432 k-points): 6 s on 4 vCPUs (Intel Xeon).", "Together these used 45 vCPU-minutes."]}}